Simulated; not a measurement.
{"title": "Diffusion of Al through hexagonal NbN, by Nb vacancies", "series": ["Al in conducting nitrides, on a metal's site", "Guests in hexagonal NbN, on the Nb site"], "method": "Plane-wave PAW DFT in our DFT code, in a neutral periodic cell of the ideal crystal, of fixed size, at 0 K, with no zero-point energy or spin–orbit coupling. The learned potential PET-OMat-S 1.0 proposed starting structures, and gives none of the values. r²SCAN relaxed them with quicker settings: a 2×2×2 k-mesh, a smearing of 0.2 eV, coarser grids, larger cores for a host's late metals, and plane waves that fade out around 390 eV. r²SCAN's energies are single points at those structures, on a 6×6×6 mesh (interpolated from a coarser one) with that cutoff at 510 eV and a search for lower electronic and magnetic states, and are extrapolated from a smearing of 0.1 eV to none. PBEsol, RPBE and optB86b-vdW gave single points on the coarse mesh, with spin only where r²SCAN has moments and with those structures stretched to each one's own lattice, and take r²SCAN's correction for the mesh. HSE06 did likewise at r²SCAN's lattice, for r²SCAN's lowest form and highest saddle alone, though a hybrid on so coarse a mesh is unreliable in a conductor.", "search": "The potential found 9 forms and tried 42 paths between them. r²SCAN then made 9 relaxations, screened the saddles that could matter by single points, and made 7 climbing-image elastic bands, from bent starts. No saddle's vibrations were calculated. The search allows one vacancy, within 5.2 Å of the guest, and at most one host atom on a wrong site, so it leaves out clusters of vacancies. This is diffusion through the perfect lattice, while in a real film grain boundaries are often much faster.", "definitions": "The migration barrier is the highest saddle of the lowest path found on which the guest can travel without end, over the defect's lowest form. The pair has to travel as a whole, so the vacancy must also get round the guest, or leave it and come back. A binding energy is positive where the two attract. The activation energies are the highest saddle over the lone guest on its site, with and without the cost of making the vacancy, and hold at low temperature while few guests are paired. But where a vacancy costs less than the binding energy, most guests on these sites are paired in equilibrium, so the one with equilibrium vacancies counts from the pair, and equals the migration barrier. Clusters aren't allowed for. A guest that prefers another sort of site has to pay that difference too. A removed host atom goes to a reservoir at either of two limits. Each is where the host meets that pure element (body-centred cubic Nb; N₂ gas) or, if that comes first, where the other element's vacancies cost nothing. Each method has its own limits, which are named as in r²SCAN. These are outer bounds, which ignore antisites, the host's other compounds and any that the guest would form. A relaxation volume is by how much the defect would swell the crystal at a fixed shape (which the bulk modulus also assumes), and directions are on the conventional cell's three axes.", "known_errors": "Against measurements, the main method's activation energies with equilibrium vacancies, taken at a pure element's chemical potential or midway between the two and not at these records' narrower limits, were 51% off on average (2.25 eV, and at worst 101% too high, for Mo in MoSi₂) for 10 cases in TiC, ZrC, NbC, NiAl, MoSi₂, TiSi₂, CoSi₂ and TiN, and 9 were too high. That misses our mark for the values. The other functionals erred alike. The cell's size and the search's limits explain a part. The rest, which wasn't tested, is probably that real samples are off stoichiometry, and diffuse by clusters of defects or along boundaries. So diffusion in a real film may be many decades faster. The barrier wasn't checked apart from the other terms. In tests, a final mesh 1.6 times as dense moved 9 barriers by 0.01 eV on average (0.4% of their size, and 0.03 eV at most), and 21 vacancies' formation energies by 0.03 eV on average (1.4% of their size, and 0.13 eV at most). Cells of twice the size moved 14 barriers by 0.09 eV on average (3.0% of their size, and 0.39 eV at most), and 12 vacancies' formation energies by 0.07 eV on average (2.3% of their size, and 0.29 eV at most). VASP in our DFT code's place moved 7 barriers by 0.01 eV on average (0.3% of their size, and 0.02 eV at most), and 4 vacancies' formation energies by 0.01 eV on average (0.3% of their size, and 0.02 eV at most). The search can miss a lower path or form. Of 53 routes that a test searched again, twice as hard and with other potentials, 4 ended with a saddle or a resting form over 0.1 eV lower, and 2 with one that much higher, by up to 23% of the barrier. Binding energies are less sure in proportion. The denser mesh moved 7 of them by 0.03 eV on average (9% of their size, and 0.06 eV at most), and the larger cells moved 10 by 0.04 eV (10%, and 0.14 eV at most).", "host": {"name": "hexagonal NbN", "structure": "WC type", "space_group": "P-6m2 (187)", "r²SCAN lattice constants, Å": [2.953, 2.953, 2.876], "r²SCAN bulk modulus, GPa": 332, "supercell": "128 sites, at least 11.5 Å from their images", "formation energy, eV per atom": {"r²SCAN": -1.33, "PBEsol": -1.33, "RPBE": -0.95, "optB86b-vdW": -1.34}, "r²SCAN mean Bader charges, e": {"Nb": 1.59, "N": -1.59}, "r²SCAN chemical potentials, in eV from the pure elements'": {"Nb-rich": {"Nb": 0.0, "N": -2.66}, "N-rich": {"Nb": -2.66, "N": 0.0}}}, "values": {"migration barrier, eV": {"r²SCAN": 2.7, "PBEsol": 2.82, "RPBE": 2.62, "optB86b-vdW": 2.83, "HSE06": 2.61}, "vacancy's formation energy, eV": {"against pure Nb": {"r²SCAN": 3.69, "PBEsol": 3.69, "RPBE": 3.07, "optB86b-vdW": 3.71}, "Nb-rich": {"r²SCAN": 3.69, "PBEsol": 3.69, "RPBE": 3.07, "optB86b-vdW": 3.71}, "N-rich": {"r²SCAN": 1.03, "PBEsol": 1.03, "RPBE": 1.17, "optB86b-vdW": 1.04}}, "activation energy with equilibrium vacancies, eV": {"Nb-rich": {"r²SCAN": 5.69, "PBEsol": 6.07, "RPBE": 5.13, "optB86b-vdW": 5.98}, "N-rich": {"r²SCAN": 3.03, "PBEsol": 3.41, "RPBE": 3.22, "optB86b-vdW": 3.31}}, "binding energy of the lowest pair, eV": {"r²SCAN": 0.7, "PBEsol": 0.44, "RPBE": 0.56, "optB86b-vdW": 0.57}, "activation energy at a fixed concentration of vacancies, eV": {"r²SCAN": 2.0, "PBEsol": 2.38, "RPBE": 2.06, "optB86b-vdW": 2.26}, "r²SCAN binding energy of a pair 5.11 Å apart, partly with the quicker settings, eV": 0.05, "the path's highest hop that moves the guest": {"in which": "the guest moves 3.05 Å", "its top over the lowest pair, eV": {"r²SCAN": 1.03, "PBEsol": 1.0, "RPBE": 0.96, "optB86b-vdW": 1.01}}, "directions": "That barrier is for travel within the (0 0 1) plane or any equivalent. A vacancy that goes further than 5.2 Å from the guest wasn't tried, and might open more directions at that barrier.", "migration barrier in all three dimensions (an upper bound), eV": {"r²SCAN": 3.64, "PBEsol": 3.51, "RPBE": 3.36, "optB86b-vdW": 3.53}, "agreement": "r²SCAN, PBEsol, RPBE and optB86b-vdW put the migration barrier from 2.62 to 2.83 eV, a spread of 8% of r²SCAN's value."}, "rates": {"about": "Each is log₁₀ of a rate in s⁻¹, as ν exp(−E/kT) with that functional's energy. ν is 4.1 THz, the frequency in a sine-shaped well of the limiting hop's r²SCAN height, length and mass. That leaves out the entropy and the number of equivalent hops, which can add two or more decades, and an error of 0.1 eV is 0.75 decades at 400 °C.", "one pair's passages over the highest saddle": {"100 °C": {"r²SCAN": -23.8, "PBEsol": -25.5, "RPBE": -22.8, "optB86b-vdW": -25.6}, "400 °C": {"r²SCAN": -7.6, "PBEsol": -8.5, "RPBE": -7.0, "optB86b-vdW": -8.6}, "800 °C": {"r²SCAN": -0.1, "PBEsol": -0.6, "RPBE": 0.3, "optB86b-vdW": -0.7}}}, "the lowest form, in r²SCAN": {"form": "The guest lies off the sites, 1.36 Å from the nearest. Empty sites: Nb (1.4 Å from the guest), Nb (1.5 Å from the guest).", "guest's nearest atoms' distances, Å": {"N": [1.82, 1.82, 1.82]}, "guest's Bader charge, e": 2.42, "guest's Bader volume, Å³": 4.9, "guest's moment, μB": -0.01, "relaxation volume, Å³": -3.3, "atoms around the guest (x y z from it, Å)": "N 0.00 1.82 0.08; N -1.57 -0.91 0.08; N 1.58 -0.91 0.08; Nb 1.45 2.55 -1.37; Nb -1.49 -2.53 -1.37; Nb -2.93 -0.02 -1.37; Nb -1.45 2.55 -1.37; Nb 2.94 -0.02 -1.37; Nb 1.49 -2.53 -1.37; Nb 1.45 2.55 1.53; Nb -1.49 -2.53 1.53; Nb -2.93 -0.02 1.53; Nb -1.45 2.55 1.53; Nb 2.94 -0.02 1.53; Nb 1.49 -2.53 1.53; N 2.93 1.69 0.08; N 0.00 -3.38 0.08; N -2.93 1.69 0.08; N -1.55 -0.90 -2.87; N 0.00 1.79 -2.87; N 1.55 -0.90 -2.87"}, "the highest saddle, in r²SCAN": {"on a hop in which": "an atom of Nb moves 2.81 Å", "that atom's nearest atoms' distances, Å": {"N": [1.95, 1.95, 2.48, 2.48, 2.48, 2.48], "Nb": [2.51]}, "guest's nearest atoms' distances, Å": {"N": [2.09, 2.09, 2.09, 2.09, 2.47, 2.47], "Nb": [2.7, 2.7]}, "guest's moment, μB": 0.0, "relaxation volume, Å³": -4.0, "atoms around the guest (x y z from it, Å)": "N -1.16 -1.01 1.40; N 0.30 1.51 1.40; N -1.16 -1.01 -1.40; N 0.30 1.51 -1.40; N 1.68 -0.97 1.52; N 1.68 -0.97 -1.52; Nb -1.21 2.41 0.00; Nb -2.69 -0.16 0.00; Nb 0.29 -0.17 2.86; Nb 0.29 -0.17 -2.86; Nb 1.80 2.38 0.00; Nb -1.16 -2.75 0.00; Nb 2.74 -1.58 0.00; N -2.68 1.55 1.43; N -2.68 1.55 -1.43"}, "path": {"about": "Energies here are r²SCAN's with the quicker settings, over form A, which is the lowest with the final ones. These hops can be repeated without end, and each round advances the guest by 2.56 Å along [2 1 0] on average.", "forms": {"A": {"energy, eV": 0.0, "form": "The guest lies off the sites, 1.36 Å from the nearest. Empty sites: Nb (1.4 Å from the guest), Nb (1.5 Å from the guest)."}, "B": {"energy, eV": 0.16, "form": "The guest is on a site of Nb, 0.13 Å from its centre. Empty site: Nb (3.0 Å from the guest)."}}, "hops": [{"from": "B", "to": "B", "in which": "an atom of Nb moves 2.81 Å", "top, eV": 2.76}, {"from": "B", "to": "B", "in which": "an atom of Nb moves 2.9 Å", "top, eV": 2.52}, {"from": "B", "to": "B", "in which": "the guest moves 3.05 Å", "top, eV": 1.09}]}, "run_times": ["r²SCAN relaxation of the perfect supercell, in our DFT code (128 atoms): 78 s on 16 vCPUs (AMD EPYC).", "r²SCAN single points at the full cutoff, on the fine mesh with a search for lower electronic states, and on the coarse mesh, in our DFT code, 8 runs (127 to 128 atoms): 542 to 4,264 s each on 16 vCPUs (AMD EPYC, Intel Xeon).", "single points in PBEsol, RPBE, optB86b-vdW, in our DFT code, 4 runs (127 to 128 atoms): 111 to 4,984 s each on 8 vCPUs (AMD EPYC).", "relaxations of a reference crystal or molecule in each functional, in our DFT code, 8 runs (1 to 2 atoms): 6 to 23 s each on 8 vCPUs (AMD EPYC, Intel Xeon).", "a search for forms and paths with the learned potential PET-OMat-S 1.0, which only proposes structures (127 atoms): 761 s on 8 vCPUs (AMD EPYC).", "a stretch of the search for the lowest path, which is many r²SCAN relaxations and elastic bands, in our DFT code, 2 runs (127 atoms): 1,092 to 3,633 s each on 16 vCPUs (AMD EPYC).", "single points in HSE06, in our DFT code (127 atoms): 164 s on one H200.", "a search for single sites' forms with the learned potential PET-OMat-S 1.0, which only proposes structures, 2 runs (127 to 128 atoms): 85 to 329 s each on 4 vCPUs (AMD EPYC).", "r²SCAN relaxations of one site, in our DFT code, 2 runs (127 to 128 atoms): 106 to 109 s each on 8 vCPUs (AMD EPYC)."]}